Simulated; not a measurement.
{"formula": "PuHSe", "space_group": "P-6m2", "property": "optical response and colour of a metal", "method": {"name": "r²SCAN", "program": "dft", "known_error": "In our tests on 21 metals, its reflectance near 633 nm missed the measured one by 4 percentage points in the median, but by 19 to 28 in copper, TiN and AuAl₂, and in an earlier test by 38 in VN."}, "notes": ["The spectrum is that of independent particles, without local fields or spin–orbit coupling. The free electrons' damping isn't calculated, but taken as 0.1 eV. The transitions between bands are smeared by 0.1 eV, and their lifetimes, which would smooth peaks and dips, are left out.", "A reflectance is a flat surface's at normal incidence, and the colour is that of its mirror reflection in daylight. They and ε are means over polarisations. The film is free-standing and has that mean ε, and the sunlight is AM1.5G. The sphere is far smaller than the wavelength, and a value for a range is a mean over photon energy.", "The remaining notes are on the crystal's structure and ground state.", "A partly filled 5f shell has several states in r²SCAN, and a calculation can end in one that is up to 0.1 eV per atom above the lowest, with another gap and another ranking of the magnetic orders. In our tests, r²SCAN's volumes for metals with moments on plutonium ran from 6% too small to 10% too large.", "The ground state's moments on plutonium are the spins alone, without the orbital moments that spin–orbit coupling brings. The real moments on plutonium, and their order, may be quite different, and in many such metals they vanish.", "DFT can miss strong correlation in the 5f bands of plutonium, so the real states at the Fermi level may be quite different.", "r²SCAN can give a metal moments that are too large, or that the real one lacks, and can choose the wrong order."], "caution": "Some of these results are doubtful; see the notes after them.", "values": {"unscreened_plasma_energy_of_free_electrons_eV": null, "polarisation_of_plasmon_and_onset": "none, as they are those of the mean ε", "lowest_plasmon_eV": null, "interband_onset_eV": null, "reflectance_percent": {"450 nm": 28, "550 nm": 24, "633 nm": 23, "650 nm": 23}, "permittivity_at_633_nm": {"ε1": 7.8, "ε2": 1.5}, "interband_ε2": {"0.5 eV": 13, "0.75 eV": 11, "1 eV": 7.0, "1.25 eV": 3.5, "1.5 eV": 1.7, "2 eV": 1.5, "3 eV": 3.4, "5 eV": 12}, "colour_CIELAB": {"L*": 56, "a*": -1, "b*": -6, "C*": 6}, "sunlight_absorbed_by_an_opaque_piece_percent": 75, "daylight_through_a_10_nm_film_percent": 74, "width_of_hyperbolic_range_eV": null, "absorption_of_a_small_sphere_in_water_um2_per_um3": {"400 to 700 nm": 3.2, "700 to 1350 nm": 4.9}, "mean_interband_ε2_from_800_to_2500_nm": 7.1}, "structure": {"cell": {"a": 3.927, "c": 3.997}, "sites": [["Pu", "1a", 0, 0, 0], ["H", "1c", "1/3", "2/3", 0], ["Se", "1f", "2/3", "1/3", 0.5]], "relaxed_in": "r²SCAN", "starting_structure": "a calculated one from the Alexandria database"}, "ground_state": {"method": "r²SCAN", "program": "dft", "energy_above_hull_meV_per_atom": 0, "magnetic_order": "ferromagnetic", "kind_of_order_is_decided_in_this_method": false}, "notes_on_the_results": {"notes": ["In this method it is a semimetal, whose few free carriers depend on how the Fermi level is smeared. Their plasma energy comes out about 0.6 eV (0.3 across c and 0.8 along c), which is too rough to count as a value, and the plasmon gets none either.", "Up to 8 eV, the mean ε₂ of the transitions between bands has local peaks of 14 at 0.6 eV, 12 at 5.0 eV and 10 at 6.6 eV. It is already over 1 at 0.3 eV, the lowest energy that is looked at, so no onset is given.", "Between 0.5 and 5 eV, a small sphere of it in water absorbs with its most prominent peak at 1.07 eV, where its cross-section for each volume is 8.6 μm² per μm³ and ε is 0.71 + 5.2i for the polarisation that absorbs most. By 5 eV that cross-section has risen further, to 25. The sphere's plasmon needs ε₁ near −3.5 and a small ε₂.", "From 7.00 eV to 7.17 eV, ε₁ is negative for one polarisation and positive for another. But to count as hyperbolic it has to be larger in size than ε₂ in both, and no such range is 0.05 eV wide. Within that stretch it comes nearest at 7.08 eV, where ε is 0.31 + 9.8i across c and −0.28 + 9.1i along c.", "These are the figures of the magnetic order that is given, and can change much with that order. The plasma energy and colour can be far off if the moments are false. Correlation, which makes the electrons of a narrow f band heavier, is left out, so the real plasma energies are probably lower. Its magnetic order, with its orbitals, has less symmetry than the structure, and so adds to any difference between polarisations. Domains, or warmth, would average that part out. r²SCAN misplaces the f levels of Pu, so the transitions from or to them are unreliable.", "The order of its spins splits polarisations that the structure makes alike, so its contrast between polarisations and any hyperbolic range may owe something to that order, and aren't given as values.", "The remaining notes are on the crystal's structure and ground state.", "The magnetic order is undecided, since an order that lay near or below parallel spins in rougher runs has no final run on this structure.", "The gap depends on the magnetic order: on the k-points of the final runs in r²SCAN, an order with opposed spins at +9.5 meV per Pu has a gap of about 0.4 eV, where the given order has none.", "A distortion to a lower symmetry shifts atoms by up to 0.01 Å, which is averaged out in the structure that is given.", "The ground state's bands, in r²SCAN, touch or overlap only slightly, and that functional can close a real gap.", "Spin–orbit coupling takes the ground state's density of states at the Fermi level from 0.13 to 0.05 per eV per atom."]}, "run_times": {"this_property": ["r²SCAN single point with independent-particle optics (3 atoms, 4,000 k-points, 29 empty bands, k·p interpolation between the k-points, spin-polarised): 7.4 min on 16 vCPUs (Intel Xeon)."]}}